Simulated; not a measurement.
{"formula": "BaIn2P2", "space_group": "P2_1/c", "property": "relaxed structure and formation energy", "method": {"name": "r²SCAN+rVV10", "program": "dft"}, "notes": ["A learned potential took the relaxation's first steps, and DFT finished it. No distortion of lower symmetry was looked for, except any that an order of spins or orbitals brings, so the crystal may be unstable against one.", "The hull is built from a list of measured and predicted phases of these elements, in the same method. Most of those were relaxed by a learned potential and then loosely by DFT, which in a few left the potential's cell as it was.", "A label such as In1 counts that element's sites, in the structure's order.", "The formation energy is relative to bcc Ba, fcc In and black P (measured enthalpies usually start from red P or else from white P, which lies higher).", "The gap in r²SCAN+rVV10 is typically 20 to 30% too narrow, by our tests."], "structure": {"cell": {"a": 7.562, "b": 10.301, "c": 7.873, "beta": 116.52}, "sites": [["Ba", "4e", 0.0803, 0.1039, 0.2671], ["In", "4e", 0.425, 0.7124, 0.8781], ["In", "4e", 0.4316, 0.0106, 0.76], ["P", "4e", 0.2038, 0.6769, 0.0461], ["P", "4e", 0.2802, 0.1174, 0.9646]], "relaxed_in": "r²SCAN+rVV10", "before_relaxation": {"source": "a guess, made by putting other elements into another crystal's structure, and relaxing or resizing it with learned potentials", "space_group": "P2_1/c", "cell": {"a": 7.615, "b": 10.403, "c": 7.853, "beta": 116.08}, "sites": [["Ba", "4e", 0.0746, 0.1066, 0.2643], ["In", "4e", 0.4255, 0.7133, 0.8738], ["In", "4e", 0.4324, 0.0118, 0.7613], ["P", "4e", 0.2084, 0.6736, 0.0448], ["P", "4e", 0.2831, 0.1181, 0.9685]]}}, "values": {"formation_energy_eV_per_atom": -0.736, "energy_above_hull_meV_per_atom": 35, "cohesive_energy_eV_per_atom": 3.66, "band_gap_eV": 1.44, "gap_is_direct": false, "least_direct_gap_eV": 1.55, "density_g_per_cm3": 5.19, "volume_Å3_per_atom": 27.44, "magnetic_order": "none", "dimensions_of_bonding": 3, "is_polar": false, "nearest_neighbours_Å": {"In–P": 2.58, "Ba–P": 3.19}, "neighbours": {"Ba": "6 P at 3.19 to 3.50 Å", "In1": "3 P (1 at 2.58, 1 at 2.65 and 1 at 2.67 Å) and 2 In at 2.78 and 3.22 Å [InP₃, with angles of 102, 107 and 117°]", "In2": "3 P (1 at 2.60 and 2 at 2.64 Å) and 2 In at 2.78 and 3.22 Å [InP₃, with angles of 98, 103 and 111°]", "P1": "3 In (1 at 2.58, 1 at 2.64 and 1 at 2.65 Å) and 3 Ba (1 at 3.19, 1 at 3.33 and 1 at 3.50 Å)", "P2": "3 In (1 at 2.60, 1 at 2.64 and 1 at 2.67 Å) and 3 Ba (1 at 3.29, 1 at 3.35 and 1 at 3.39 Å)"}, "shortest_distances_of_other_pairs_Å": {"Ba–In": 3.7}, "lowest_mixture_of_other_formulas": [{"formula": "Ba2In5P5", "space_group": "Pnma", "share_of_atoms": 0.8, "formation_energy_eV_per_atom": -0.704, "structure_is_from": "the Materials Project"}, {"formula": "BaInP", "space_group": "Pnma", "share_of_atoms": 0.2, "formation_energy_eV_per_atom": -0.967, "structure_is_from": "Alexandria"}], "energy_above_that_mixture_meV_per_atom": 20}, "measured": ["Measured on BaIn2P2 (P21/m): volume 26.92 Å³/atom (90 K, diffraction)."], "notes_on_the_results": {"notes": ["Through its 6 P, Ba shares edges with 6 Ba and 2 In, and corners with 14 In. Through its 3 P, In1 shares edges with 1 Ba and 1 In, and corners with 7 Ba and 4 In (In–P–In 92 to 100°). Through its 3 P, In2 shares edges with 1 Ba and 2 In, and corners with 7 Ba and 2 In (In–P–In 92 to 93°).", "The crystal lies 35 meV per atom above another structure of this formula, a measured one (COD 2017325) in space group P2_1/m. That structure has a formation energy of −0.771 eV per atom and 27.2 Å³ per atom, and is listed with 20 atoms in its primitive cell. On its own mesh of k-points, that structure's gap is 0.9 eV in r²SCAN+rVV10 (a full calculation, which looks between those k-points, may find it up to 1 eV narrower, or closed).", "The relaxed crystal is itself among the listed phases, one built by analogy with a form of BaGa₂P₂.", "No moments survive from a start with parallel spins.", "The band gap is indirect, from a point near k = (0.18, 0.24, −0.18) to a point near k = (0.36, 0, −0.04). At their nearest, the two edges' k-points lie 0.29 Å⁻¹ apart. The least direct gap lies at a point near k = (0.23, 0.31, −0.13). Here k is in the reciprocal axes of the conventional cell."], "on_the_method": {"known_error": "On compounds with a large volume per atom in our tests, it missed measured formation enthalpies by 0.06 eV per atom and volumes by 1.7% on average. Its competing phases and elements may have used any of our builds. Put on one zero, their energies agreed within 0.13 meV per atom in nine of ten, but about one magnetic run in fifty ended in another state."}}, "run_times": {"relaxation_and_ground_state": ["The learned potential PET-MAD, first guess at the structure, which DFT may not use (20 atoms): 16 s on 4 vCPUs (AMD EPYC).", "r²SCAN+rVV10 single point, 2 runs (20 atoms): 7 s (90 k-points) and 13 s (3×3×3 k-mesh, spin-polarised) on 16 vCPUs.", "r²SCAN+rVV10 relaxation (20 atoms, 3×3×3 k-mesh, 6 steps): 16 s on 16 vCPUs (Intel Xeon).", "r²SCAN+rVV10 single point with band energies, 5 runs (20 atoms, 3×3×3 k-mesh): from 7 s (bands at 15 k-points) to 20 s (bands at 30 k-points) on 16 vCPUs, summing to 64 s.", "Together these used 28 vCPU-minutes."]}}